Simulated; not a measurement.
{"formula": "PaPu2F12", "space_group": "C2/m", "property": "electric field gradients and quadrupole couplings", "method": {"name": "r²SCAN+U (U = 1 eV on Pu)", "program": "dft", "known_error": "In our tests on 74 crystals, none a known magnet or with a U, 83 quadrupole couplings lay typically 10% from the measured ones, but small ones can be far off, and in four salts with nearly degenerate d orbitals Fe's Mössbauer splittings were mostly 1.6 to 3 times too large."}, "notes": ["The gradients are for atoms at rest. Vzz is the tensor's principal value of largest size. A site's number counts its element's sites in the structure's order.", "Spin–orbit coupling is left out, which can move the gradients at and beside Pa and Pu. In our tests it moved some heavy elements' by next to nothing, and Bi's in Bi₂Se₃ by over half.", "The gradients are those of the magnetic state, whose order, uneven filling of the orbitals or slight distortion can give a site a gradient or an asymmetry that the structure's symmetry forbids. Where it makes a site's atoms differ, the largest is given.", "The remaining notes are on the crystal's structure and ground state.", "Few compounds of Pa have been made, so a missing competing phase is likelier than usual.", "r²SCAN+U can choose the wrong magnetic order, or give one to a crystal that really has none."], "caution": "Some of these results are doubtful; see the notes after them.", "structure": {"cell": {"a": 13.332, "b": 10.715, "c": 8.353, "beta": 129.14}, "sites": [["Pa", "4g", 0, 0.2187, 0], ["Pu", "4i", 0.1927, 0, 0.8188], ["Pu", "4i", 0.3524, 0, 0.4854], ["F", "2a", 0, 0, 0], ["F", "2c", 0, 0, 0.5], ["F", "4h", 0, 0.3804, 0.5], ["F", "4i", 0.228, 0, 0.5891], ["F", "4i", 0.2921, 0, 0.1576], ["F", "8j", 0.0585, 0.3585, 0.2407], ["F", "8j", 0.0694, 0.1427, 0.8376], ["F", "8j", 0.1738, 0.3385, 0.0845], ["F", "8j", 0.1852, 0.1483, 0.2815]], "relaxed_in": "r²SCAN+U (U = 1 eV on Pu)", "starting_structure": "a guess, made by putting other elements into another crystal's structure, and relaxing or resizing it with learned potentials"}, "values": {"sites": {"Pa": {"Vzz_1e21_V_per_m2": null}, "Pu1": {"Vzz_1e21_V_per_m2": null}, "Pu2": {"Vzz_1e21_V_per_m2": null}, "F1": {"Vzz_1e21_V_per_m2": 9.86, "asymmetry": 0.12, "Vzz_axis": "along b (towards a neighbouring Pa)"}, "F2": {"Vzz_1e21_V_per_m2": 8.22, "asymmetry": 0.43, "Vzz_axis": "towards a neighbouring Pu"}, "F3": {"Vzz_1e21_V_per_m2": 4.85, "asymmetry": 0.99}, "F4": {"Vzz_1e21_V_per_m2": 6.8, "asymmetry": 0.12, "Vzz_axis": "towards a neighbouring Pu"}, "F5": {"Vzz_1e21_V_per_m2": 6.41, "asymmetry": 0.26, "Vzz_axis": "towards a neighbouring Pu"}, "F6": {"Vzz_1e21_V_per_m2": 7.58, "asymmetry": 0.45, "Vzz_axis": "along its bonds to Pa and Pu"}, "F7": {"Vzz_1e21_V_per_m2": 6.98, "asymmetry": 0.21, "Vzz_axis": "towards a neighbouring Pa"}, "F8": {"Vzz_1e21_V_per_m2": 7.69, "asymmetry": 0.38, "Vzz_axis": "along its bonds to Pa and Pu"}, "F9": {"Vzz_1e21_V_per_m2": 6.8, "asymmetry": 0.15, "Vzz_axis": "towards a neighbouring Pa"}}}, "ground_state": {"method": "r²SCAN+U", "program": "dft", "energy_above_hull_meV_per_atom": 21, "magnetic_order": "ferromagnetic", "kind_of_order_is_decided_in_this_method": false}, "notes_on_the_results": {"notes": ["In 10²¹ V/m², Vzz comes out as −19.3 (asymmetry 0.68) at Pa, +21.4 (asymmetry 0.98) at Pu1 and −22.2 (asymmetry 0.31) at Pu2. That isn't given as a value, since the f shell may be partly filled, and this calculation can't be relied on for which of its orbitals are filled.", "By Löwdin's projections, F1's p orbital along the axis of Vzz holds 1.75 electrons, and the two across it 1.88 each on average; F2's p orbital along the axis of Vzz holds 1.77 electrons, and the two across it 1.89 each on average; F8's p orbital along the axis of Vzz holds 1.77 electrons, and the two across it 1.88 each on average. These counts move charge from anions to cations, so they compare only between sites with like neighbours, and to about 0.03 electron. In our tests an imbalance of under 0.2 electron followed the gradient poorly.", "Where the asymmetry is near 1, Vzz's sign and axis say little.", "The remaining notes are on the crystal's structure and ground state.", "The ground state's moments on plutonium are the spins alone, without the orbital moments that spin–orbit coupling brings. The real moments on plutonium, and their order, may be quite different, or they may vanish.", "The magnetic order is undecided, since the lowest states are too close to rank with confidence.", "The electrons with a U may settle in several states, and this is the lowest that a search found in this cell.", "The ground state's Fermi level lies less than 0.1 eV above a gap of about 1.4 eV, with 2 electrons between them for every 30 atoms, and about 0.1 eV below a gap of about 0.4 eV, with 2 holes between them for every 30 atoms. r²SCAN puts the filled 5f levels of protactinium too high and the empty ones too low, which can close a gap, and then makes its magnetic order unreliable. Such salts are usually insulators, so the real crystal may well have a gap."]}, "run_times": {"this_property": ["r²SCAN+U single point with electric field gradients, 2 runs (30 atoms, spin-polarised): 5.9 min (120 k-points) and 7.1 min (6×6×6 k-mesh) on 16 vCPUs (Intel Xeon).", "r²SCAN+U single point (30 atoms, 192 k-points, spin-polarised): 5.3 min on 16 vCPUs (Intel Xeon).", "Together these used 4.9 vCPU-hours."]}}